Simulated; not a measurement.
{"formula": "FeCo4Zn2", "space_group": "Cmmm", "property": "relaxed structure and formation energy", "method": {"name": "r²SCAN", "program": "dft", "known_error": "On magnetic metals in our tests, it missed measured formation enthalpies by 0.08 eV per atom and volumes by 2% on average. Its competing phases and elements may have used any of our builds. Put on one zero, their energies agreed within 0.13 meV per atom in nine of ten, but about one magnetic run in fifty ended in another state."}, "notes": ["A learned potential took the relaxation's first steps, and DFT finished it. No distortion of lower symmetry was looked for, except any that an order of spins or orbitals brings, so the crystal may be unstable against one.", "The hull is built from a list of measured and predicted phases of these elements, in the same method. Most of those were relaxed by a learned potential and then loosely by DFT, which in a few left the potential's cell as it was.", "In our tests the cohesive energies of 22 transition metals missed by 0.4 eV per atom on average, and a compound carries its elements' errors in proportion.", "The states at the Fermi level are averaged over about 0.1 eV.", "A label such as Co1 counts that element's sites, in the structure's order.", "Our list of phases has no other structure of this formula, so none was compared.", "r²SCAN puts the magnetic metals Cr, Fe and Co too low in energy beside many of their compounds, so one that has been made can seem unstable, most of all where that element is among its competing phases. In our tests, the formation energies of CoSb, Co₂P, Zr₂Co, HfCo₂, FeGe, FeSi and Cr₃Si lay about 0.1 to 0.2 eV per atom above measured ones, but those of Pt's alloys with Cr or Fe (CrPt₃, FePt, FePt₃ and Fe₃Pt) lay about as far below.", "r²SCAN can give a metal moments that are too large, or that the real one lacks, and can choose the wrong order."], "caution": "Some of these results are doubtful; see the notes after them.", "values": {"formation_energy_eV_per_atom": -0.001, "energy_above_hull_meV_per_atom": 95, "cohesive_energy_eV_per_atom": 3.79, "band_gap_eV": 0.0, "states_at_fermi_level_per_eV_per_atom": 0.63, "unenhanced_sommerfeld_coefficient_mJ_per_K2_per_mol_of_atoms": 1.47, "density_g_per_cm3": 8.21, "volume_Å3_per_atom": 12.2, "magnetic_order": "ferromagnetic", "kind_of_order_is_decided_in_this_method": true, "net_moment_μB_per_formula_unit": 9.98, "dimensions_of_bonding": 3, "is_polar": false, "nearest_neighbours_Å": {"Co–Co": 2.39, "Fe–Co": 2.45, "Co–Zn": 2.53}, "neighbours": {"Fe": "10 Co (8 at 2.45 and 2 at 2.80 Å) and 4 Fe (2 at 2.77 and 2 at 2.81 Å)", "Co1": "8 Co (4 at 2.39, 2 at 2.77 and 2 at 2.81 Å), 4 Zn at 2.53 Å and 1 Fe at 2.80 Å", "Co2": "8 Co (4 at 2.39, 2 at 2.77 and 2 at 2.81 Å) and 4 Fe at 2.45 Å", "Zn": "4 Co at 2.53 Å and 6 Zn (2 at 2.61, 2 at 2.77 and 2 at 2.81 Å)"}, "lowest_mixture_of_other_formulas": [{"formula": "Co2Zn3", "space_group": "P4_132", "share_of_atoms": 0.476, "formation_energy_eV_per_atom": -0.069, "structure_is_from": "our own calculations"}, {"formula": "Fe3Co4", "space_group": "I4/mmm", "share_of_atoms": 0.333, "formation_energy_eV_per_atom": -0.189, "structure_is_from": "Alexandria"}, {"formula": "Co", "share_of_atoms": 0.191}], "energy_above_that_mixture_meV_per_atom": 95}, "structure": {"cell": {"a": 2.766, "b": 22.011, "c": 2.806}, "sites": [["Fe", "2a", 0, 0, 0], ["Co", "4i", 0, 0.1272, 0], ["Co", "4j", 0, 0.4341, 0.5], ["Zn", "4j", 0, 0.3004, 0.5]], "relaxed_in": "r²SCAN", "before_relaxation": {"source": "a calculated one from the Alexandria database", "space_group": "Cmmm", "cell": {"a": 2.559, "b": 25.557, "c": 2.588}, "sites": [["Fe", "2a", 0, 0, 0], ["Co", "4i", 0, 0.132, 0], ["Co", "4j", 0, 0.4302, 0.5], ["Zn", "4j", 0, 0.2964, 0.5]]}}, "notes_on_the_results": {"notes": ["The crystal's relaxation moved far from the starting structure.", "The formation energy is relative to ferromagnetic bcc Fe, ferromagnetic fcc Co (lower in r²SCAN than its usual form) and hcp Zn."]}, "run_times": {"relaxation_and_ground_state": ["The learned potential PET-OMat, first guess at the structure, which DFT may not use (7 atoms): 13 s on 4 vCPUs (AMD EPYC).", "r²SCAN single point, 14 runs (7 atoms): from 10 s (585 k-points, light settings) to 57 s (585 k-points, spin-polarised, light settings) on 4 vCPUs (AMD EPYC), summing to 4.6 min.", "r²SCAN single point, 24 runs (spin-polarised): from 8 s (14 atoms, 320 k-points, light settings) to 68 s (14 atoms, 400 k-points, light settings) on 16 vCPUs, summing to 9.7 min.", "r²SCAN relaxation, 6 runs (spin-polarised): from 20 s (7 atoms, 585 k-points, 5 steps) to 65 s (7 atoms, 630 k-points, 12 steps) on 16 vCPUs, summing to 3.9 min.", "r²SCAN single point with band energies (7 atoms, 1,120 k-points, bands at 502 k-points, spin-polarised): 17 s on 16 vCPUs (AMD EPYC).", "Together these used 4.0 vCPU-hours."]}}